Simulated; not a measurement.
{"formula": "Mg3CrN3", "space_group": "Cmcm", "property": "electric field gradients and quadrupole couplings", "method": {"name": "r²SCAN", "program": "dft", "known_error": "In our tests on 74 crystals, none a known magnet or with a U, 83 quadrupole couplings lay typically 10% from the measured ones, but small ones can be far off, and in four salts with nearly degenerate d orbitals Fe's Mössbauer splittings were mostly 1.6 to 3 times too large."}, "notes": ["The gradients are for atoms at rest. Vzz is the tensor's principal value of largest size. A coupling is the size of eQVzz/h, for the isotope's tabulated quadrupole moment Q (Stone, IAEA, INDC(NDS)-0833, 2021). A site's number counts its element's sites in the structure's order.", "The gradients are those of the magnetic state, whose order, uneven filling of the orbitals or slight distortion can give a site a gradient or an asymmetry that the structure's symmetry forbids. Where it makes a site's atoms differ, the largest is given. An NQR line leaves out the hyperfine field of that order, which would split it.", "The remaining notes are on the crystal's structure and ground state.", "r²SCAN can choose the wrong magnetic order, or give one to a crystal that really has none."], "caution": "Some of these results are doubtful; see the notes after them.", "structure": {"cell": {"a": 7.782, "b": 9.558, "c": 4.365}, "sites": [["Mg", "4c", 0, 0.1046, 0.25], ["Mg", "8g", 0.2251, 0.387, 0.25], ["Cr", "4c", 0, 0.6875, 0.25], ["N", "4c", 0, 0.8793, 0.25], ["N", "8g", 0.2066, 0.6167, 0.25]], "relaxed_in": "r²SCAN", "starting_structure": "a guess, made by putting other elements into another crystal's structure, and relaxing or resizing it with learned potentials"}, "values": {"sites": {"Mg1": {"Vzz_1e21_V_per_m2": -1.62, "asymmetry": 0.07, "isotope": "25Mg", "quadrupole_coupling_size_MHz": 7.8, "highest_NQR_line_MHz": 2.34}, "Mg2": {"Vzz_1e21_V_per_m2": -1.13, "asymmetry": 0.9, "isotope": "25Mg", "quadrupole_coupling_size_MHz": 5.45, "highest_NQR_line_MHz": 1.46}, "Cr": {"Vzz_1e21_V_per_m2": 6.68, "asymmetry": 0.03, "isotope": "53Cr", "quadrupole_coupling_size_MHz": 24.2, "highest_NQR_line_MHz": 12.1}, "N1": {"Vzz_1e21_V_per_m2": -0.29, "asymmetry": 0.51, "Vzz_axis": "along a", "isotope": "14N", "quadrupole_coupling_size_MHz": 0.144, "highest_NQR_line_MHz": 0.126}, "N2": {"Vzz_1e21_V_per_m2": -2.74, "asymmetry": 0.9, "Vzz_axis": "at 16° to its shortest bond (to Cr)", "isotope": "14N", "quadrupole_coupling_size_MHz": 1.35, "highest_NQR_line_MHz": 1.32}}}, "ground_state": {"method": "r²SCAN", "program": "dft", "energy_above_hull_meV_per_atom": 88, "magnetic_order": "antiferromagnetic"}, "notes_on_the_results": {"notes": ["By Löwdin's projections, N1's p orbital along the axis of Vzz holds 1.63 electrons, and the two across it 1.59 each on average; N2's p orbital along the axis of Vzz holds 1.56 electrons, and the two across it 1.53 each on average. These counts move charge from anions to cations, so they compare only between sites with like neighbours, and to about 0.03 electron. In our tests an imbalance of under 0.2 electron followed the gradient poorly.", "Where the asymmetry is near 1, Vzz's sign and axis say little.", "The remaining notes are on the crystal's structure and ground state.", "Learned potentials relaxed some other structures of this formula and put them higher, and DFT didn't calculate them, so one may still be lower.", "Without a U, the gap in r²SCAN of a compound with moments on an open d shell can be several times too narrow."]}, "run_times": {"this_property": ["r²SCAN single point with electric field gradients (28 atoms, 112 k-points, spin-polarised): 19 s on 16 vCPUs (AMD EPYC).", "r²SCAN single point (28 atoms, 112 k-points, spin-polarised): 23 s on 16 vCPUs (AMD EPYC).", "Together these used 11 vCPU-minutes."]}}